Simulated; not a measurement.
{"molecule": "VCl", "what": "How vanadium monochloride ionises, takes up an electron and breaks into ions, in the gas", "formula": "ClV", "about": "Each species is calculated as one molecule in vacuum, in its lowest form found. Molecules are chosen to fill series, and some have never been made.", "series": ["The ions of MCl, in the gas", "The ions of VX, in the gas", "The ions of VOₙCl, in the gas", "The ions of VClₙ, in the gas", "Ions by the loss of Cl from MCl, in the gas", "Ions by the loss of X from VX, in the gas", "Ions by the loss of Cl from VOₙCl, in the gas", "Ions by the loss of Cl from VClₙ, in the gas"], "method": {"program": "PySCF 2.15.1, with density fitting. Our own code converges most of its orbitals, by direct minimisation, moves the atoms, and does some of its sums in a faster order.", "structures": "Relaxed in ωB97X-D3(BJ) and def2-TZVP (def2-SVP on C and H past 12 atoms), with core potentials beyond Kr, and with diffuse s and p functions for an anion. Differences of its forces gave the harmonic vibrations. Hirshfeld's charges and spins rest on spherical, spin-restricted Hartree–Fock atoms in their ground configurations, with fractional fillings.", "search": "A neutral's shapes, conformers and spins were searched with the learned potential OrbMol-v2, and then with DFT. Each ion was relaxed in its likely spins, first in def2-SVP, from the neutral's structure, from forms that the potential proposed and, with up to 8 atoms, from stretched and bent ones. It's the lowest form that any start reached, even if its bonds changed. Other isomers weren't searched for, and may lie lower.", "energies": "Differences of single points on those structures, with all electrons and scalar relativity (X2C), in x2c-TZVPPall with diffuse s, p and d functions (on H, x2c-TZVPall with a diffuse s). Each electronic state is the lowest found in ωB97X-D3(BJ), and the other methods start from it. Open shells are unrestricted, and so is a singlet where that was found to lower it. The main method is ωB97M-V, whose VV10 term is added after convergence, and B2GP-PLYP is a double hybrid. Each species has the spin that is lowest in ωB97M-V, unless all three other functionals put another lower. PBE0, and r²SCAN more so, tend to spread a hole or an extra electron too widely, which makes such ions too stable. An anion counts only if it holds its electron, in ωB97M-V and at its own structure, since the energy of one that doesn't depends on the basis.", "CCSD(T)": "On BHandHLYP's determinant of the same state, in x2c-QZVPPall with diffuse s to f functions (on H, x2c-TZVPPall with diffuse s and p). The empty orbitals are cut to the natural ones with fillings over about 10⁻⁴, and MP2 adds the rest. The valence is correlated, with the outer core of groups 1 to 12 and the filled d shell of groups 13 and 14. It isn't extrapolated to a complete basis.", "shared_terms": "Every method's value includes the same spin–orbit shift, from two-component X2C with Boettger's screening, in a split-valence basis, with 30% exact and 70% non-collinear Slater exchange, whose spin part is scaled where a transition metal's spin would otherwise change. In tests that scaling itself lowered a state by up to 0.14 eV (2% of an ionisation energy), and which states had it isn't recorded. The shift can also miss much of a degenerate level's lowering, which matters most in small radicals of heavy metals. Adiabatic values and thresholds are for 0 K, with the same unscaled zero-point energies. Vertical ones have none. An affinity is positive where the anion lies below the neutral.", "neutrals_whose_search_was_refined_in_PBE0-D3(BJ)_in_dft": ["VCl"]}, "checks_against_measurements": ["On 24 measured vertical ionisation energies of transition metals' compounds (d⁰ and d¹⁰ halides and oxides, metallocenes and two carbonyls), ωB97M-V is off by a mean of 0.22 eV (2.3%), which passes the limit of 5% that was set beforehand, as do its trends. It had no case like this one, so this counts as unchecked.", "On 23 measured adiabatic ionisation energies of transition metals' compounds (small oxides, carbonyls, Cp compounds and three monofluorides), ωB97M-V is off by a mean of 0.22 eV (2.9%), which passes the limit of 5% that was set beforehand, as do its trends. It had no case like this one, so this counts as unchecked.", "On 36 measured adiabatic electron affinities of transition metals' compounds (mostly oxides and carbonyls, with only two halides), ωB97M-V is off by a mean of 0.20 eV (9.8%), which passes the limit of 12% that was set beforehand, as do its trends. It had no case like this one, so this counts as unchecked.", "On 14 measured vertical detachment energies (two thirds of them of metal halides' closed-shell anions), ωB97M-V is off by a mean of 0.13 eV (2.7%), but that is too few to judge. It gave no value for 1 more. Its mean signed error is -2.0%, and its largest is 0.22 eV. Its differences between related molecules are 17% off, and 5 of the 5 that are clearly not zero have the right sign. The other methods' mean errors are PBE0-D3(BJ) 11.1% on 14, r²SCAN-D4 15.0% on 14, B2GP-PLYP-D3(BJ) 5.4% on 14, CCSD(T) 1.2% on 14.", "On 16 measured thresholds of dissociative ionisation (of halomethanes, three hydrides and three carbonyls), ωB97M-V is off by a mean of 0.25 eV (2.1%), which passes the limit of 3% that was set beforehand, as do its trends. It had no case like this one, so this counts as unchecked.", "Vertical affinities and the other thresholds have no check of their own."], "check_of_the_search": "120 of these molecules, of up to 25 atoms, were drawn at random and calculated again from other starts, with twice the search. Of 63 main-group ones, 59 kept their ionisation energies and adiabatic affinity within 0.05 eV (about 0.5% of an ionisation energy), and in 1 a value changed by over 0.2 eV or only one search found the ion. Of 57 with a transition metal, 54 kept their ionisation energies and adiabatic affinity within 0.05 eV (about 0.5% of an ionisation energy), and in none a value changed by over 0.2 eV or only one search found the ion.", "check_in_a_second_code": "Psi4 1.11 repeated ωB97M-V's single points for 56 small molecules drawn at random, from its own first guess and with no search for the electronic state. Of 99 adiabatic ionisation energies and affinities, 88 agree within 0.02 eV (about 0.2% of an ionisation energy, or 1% of an affinity), and 9 differ by over 0.1 eV. In 8 of those Psi4's total energies are the higher, as they would be if it stopped in a higher state. The median difference is 0.3 meV. ", "doubts": ["Some of these results are doubtful; see the notes after them."], "ionisation": {"vertical_ionisation_energy": {"eV": {"ωB97M-V": 7.48, "PBE0-D3(BJ)": 7.58, "r²SCAN-D4": 7.66, "B2GP-PLYP-D3(BJ)": 7.44, "CCSD(T)": 7.44}, "agreement": "They agree on its sign, and span 0.22 eV (3% of ωB97M-V's).", "of_which_eV": {"spin–orbit": 0.0}}, "adiabatic_ionisation_energy": {"eV": {"ωB97M-V": 7.39, "PBE0-D3(BJ)": 7.49, "r²SCAN-D4": 7.57, "B2GP-PLYP-D3(BJ)": 7.36, "CCSD(T)": 7.35}, "agreement": "They agree on its sign, and span 0.22 eV (3% of ωB97M-V's).", "of_which_eV": {"zero-point": 0.01, "spin–orbit": 0.0}}, "the_ion's_relaxation_from_the_neutral's_structure_in_ωB97M-V_eV": -0.09, "the_orbital_that_is_emptied_in_ωB97M-V": {"percent_on": {"V 3d": 86, "Cl 3p": 11}, "rms_radius_Å": 1.2, "without_that_electron_it_is_a": "quartet"}}, "attachment": {"vertical_electron_affinity": {"eV": {"ωB97M-V": 1.12, "PBE0-D3(BJ)": 0.92, "r²SCAN-D4": 0.85, "B2GP-PLYP-D3(BJ)": 1.08, "CCSD(T)": 1.26}, "agreement": "They agree on its sign, and span 0.41 eV (37% of ωB97M-V's).", "of_which_eV": {"spin–orbit": 0.0}}, "adiabatic_electron_affinity": {"eV": {"ωB97M-V": 1.17, "PBE0-D3(BJ)": 0.95, "r²SCAN-D4": 0.86, "B2GP-PLYP-D3(BJ)": 1.14, "CCSD(T)": 1.29}, "agreement": "They agree on its sign, and span 0.43 eV (37% of ωB97M-V's).", "of_which_eV": {"zero-point": 0.01, "spin–orbit": 0.0}}, "anion's_vertical_detachment_energy": {"eV": {"ωB97M-V": 1.22, "PBE0-D3(BJ)": 1.02, "r²SCAN-D4": 0.94, "B2GP-PLYP-D3(BJ)": 1.19, "CCSD(T)": 1.33}, "agreement": "They agree on its sign, and span 0.39 eV (32% of ωB97M-V's).", "of_which_eV": {"spin–orbit": 0.0}}, "the_ion's_relaxation_from_the_neutral's_structure_in_ωB97M-V_eV": -0.05, "the_extra_electron's_orbital_in_the_relaxed_anion_in_ωB97M-V": {"percent_on": {"V 4s": 79, "beyond the free atoms' filled and partly filled shells": 14}, "rms_radius_Å": 2.5, "without_that_electron_it_is_a": "quintet"}}, "breaking": {"a_threshold_is": "The least energy that an electron has to bring, for two parts at rest in their lowest forms. An ion can appear later than that, since no barrier or rate of breaking is calculated, and attachment happens only at the molecule's resonances, which aren't calculated either. A negative threshold means that the step gives out energy. To break a bond into neutrals or an ion pair, an electron usually has to excite the molecule first, which can take several eV more than the energy given. Only the breaks that are listed were calculated, and another, such as one within a ligand or the loss of H2 or HX, may need less.", "breaks": [{"parts": [{"species": "V", "name": "vanadium atom", "spins": {"V": "quartet", "V⁺": "quintet", "V⁻": "quintet"}, "in_ωB97M-V_eV": {"adiabatic ionisation energy": 6.62, "adiabatic electron affinity": 0.45}}, {"species": "Cl", "name": "chlorine atom", "spins": {"Cl": "doublet", "Cl⁺": "triplet", "Cl⁻": "singlet"}, "in_ωB97M-V_eV": {"adiabatic ionisation energy": 12.99, "adiabatic electron affinity": 3.59}}], "thresholds": [{"bond dissociation energy at 0 K": "VCl → V + Cl", "eV": {"ωB97M-V": 4.27, "PBE0-D3(BJ)": 4.68, "r²SCAN-D4": 4.94, "B2GP-PLYP-D3(BJ)": 4.18, "CCSD(T)": 4.14}, "agreement": "They agree on its sign, and span 0.80 eV (19% of ωB97M-V's).", "of_which_eV": {"zero-point": -0.02, "spin–orbit": -0.06}}, {"dissociative ionisation": "e⁻ + VCl → V⁺ + Cl + 2 e⁻", "eV": {"ωB97M-V": 10.9, "PBE0-D3(BJ)": 11.04, "r²SCAN-D4": 11.31, "B2GP-PLYP-D3(BJ)": 10.86, "CCSD(T)": 11.0}, "agreement": "They agree on its sign, and span 0.45 eV (4% of ωB97M-V's).", "of_which_eV": {"zero-point": -0.02, "spin–orbit": -0.04}, "dissociation_energy_of_VCl⁺_into_these_in_ωB97M-V_eV": 3.51}, {"dissociative ionisation": "e⁻ + VCl → V + Cl⁺ + 2 e⁻", "eV": {"ωB97M-V": 17.26, "PBE0-D3(BJ)": 17.65, "r²SCAN-D4": 17.96, "B2GP-PLYP-D3(BJ)": 17.07, "CCSD(T)": 17.04}, "agreement": "They agree on its sign, and span 0.92 eV (5% of ωB97M-V's).", "of_which_eV": {"zero-point": -0.02, "spin–orbit": -0.04}, "dissociation_energy_of_VCl⁺_into_these_in_ωB97M-V_eV": 9.87}, {"dissociative attachment": "e⁻ + VCl → V⁻ + Cl", "eV": {"ωB97M-V": 3.82, "PBE0-D3(BJ)": 3.88, "r²SCAN-D4": 4.03, "B2GP-PLYP-D3(BJ)": 3.85, "CCSD(T)": 3.77}, "agreement": "They agree on its sign, and span 0.26 eV (7% of ωB97M-V's).", "of_which_eV": {"zero-point": -0.02, "spin–orbit": -0.04}, "dissociation_energy_of_VCl⁻_into_these_in_ωB97M-V_eV": 4.99}, {"dissociative attachment": "e⁻ + VCl → V + Cl⁻", "eV": {"ωB97M-V": 0.69, "PBE0-D3(BJ)": 1.16, "r²SCAN-D4": 1.37, "B2GP-PLYP-D3(BJ)": 0.67, "CCSD(T)": 0.62}, "agreement": "They agree on its sign, and span 0.75 eV (109% of ωB97M-V's).", "of_which_eV": {"zero-point": -0.02, "spin–orbit": -0.02}, "dissociation_energy_of_VCl⁻_into_these_in_ωB97M-V_eV": 1.86}, {"ion pair": "e⁻ + VCl → V⁺ + Cl⁻ + e⁻", "eV": {"ωB97M-V": 7.31, "PBE0-D3(BJ)": 7.52, "r²SCAN-D4": 7.74, "B2GP-PLYP-D3(BJ)": 7.35, "CCSD(T)": 7.48}, "agreement": "They agree on its sign, and span 0.43 eV (6% of ωB97M-V's).", "of_which_eV": {"zero-point": -0.02, "spin–orbit": 0.0}}]}], "notes": ["In ωB97M-V the lowest dissociative ionisation here is e⁻ + VCl → V⁺ + Cl + 2 e⁻, at 10.90 eV. It's the lowest in the other methods too.", "In ωB97M-V the lowest dissociative attachment here is e⁻ + VCl → V + Cl⁻, at 0.69 eV. It's the lowest in the other methods too."]}, "structures": [{"species": "VCl", "spin": "quintet", "⟨S²⟩_in_ωB97M-V": 6.01, "spins_relaxed": ["triplet", "quintet"], "in_ωB97X-D3(BJ)": {"parts": [{"part": "V", "count": 1, "Hirshfeld_charge_e": 0.33, "Hirshfeld_spin": 3.91}, {"part": "Cl", "count": 1, "distances_Å": {"V–Cl": 2.237}, "Hirshfeld_charge_e": -0.33, "Hirshfeld_spin": 0.09}], "zero_point_energy_eV": 0.025, "harmonic_wavenumbers_cm⁻¹": "403", "atoms_Å": "V 0.000 0.000 0.000; Cl -0.075 0.778 2.096"}}, {"species": "VCl⁺", "spin": "quartet", "⟨S²⟩_in_ωB97M-V": 3.76, "spins_relaxed": ["doublet", "quartet", "sextet"], "starts_relaxed": {"by DFT": 6}, "in_ωB97X-D3(BJ)": {"parts": [{"part": "V", "count": 1, "Hirshfeld_charge_e": 1.06, "Hirshfeld_spin": 2.96}, {"part": "Cl", "count": 1, "distances_Å": {"V–Cl": 2.126}, "Hirshfeld_charge_e": -0.06, "Hirshfeld_spin": 0.04}], "zero_point_energy_eV": 0.031, "harmonic_wavenumbers_cm⁻¹": "503", "atoms_Å": "V 0.000 0.000 0.000; Cl -0.076 0.740 1.992"}}, {"species": "VCl⁻", "spin": "quartet", "⟨S²⟩_in_ωB97M-V": 3.84, "spins_relaxed": ["doublet", "quartet", "sextet"], "starts_relaxed": {"by DFT": 6}, "in_ωB97X-D3(BJ)": {"parts": [{"part": "V", "count": 1, "Hirshfeld_charge_e": -0.54, "Hirshfeld_spin": 2.94}, {"part": "Cl", "count": 1, "distances_Å": {"V–Cl": 2.34}, "Hirshfeld_charge_e": -0.46, "Hirshfeld_spin": 0.06}], "zero_point_energy_eV": 0.019, "harmonic_wavenumbers_cm⁻¹": "308", "atoms_Å": "V 0.000 0.000 0.000; Cl -0.069 0.793 2.200"}}], "notes_on_the_results": {"doubts": ["The methods disagree on the spin of V: the sextet is lower in PBE0-D3(BJ) and r²SCAN-D4, by up to 0.53 eV. The relaxed V is taken as the quartet in every method.", "The lowest state of VCl⁺ at the neutral's structure differs from the neutral's by more than one electron's orbital, so a spectrum's first strong band may be another's."]}, "run_times": ["ωB97X-D3(BJ) relaxations of a neutral species, with its vibrations, and its single points in four functionals and with spin–orbit coupling, and its ions at that structure, its Hartree–Fock orbitals and its dipole in small fields, in PySCF, 3 runs (1 to 2 atoms): 20 to 457 s each on 4 vCPUs (AMD EPYC).", "CCSD(T) in a quadruple-zeta basis, in PySCF, 9 runs (1 to 2 atoms): 6 to 244 s each on 4 vCPUs (AMD EPYC).", "ωB97X-D3(BJ) relaxations of a cation, with its vibrations, and its single points in four functionals and with spin–orbit coupling, in PySCF, 3 runs (1 to 2 atoms): 14 to 104 s each on 4 vCPUs (AMD EPYC).", "ωB97X-D3(BJ) relaxations of an anion, with its vibrations, and its single points in four functionals and with spin–orbit coupling, in PySCF, 3 runs (1 to 2 atoms): 13 to 203 s each on 4 vCPUs (AMD EPYC)."]}